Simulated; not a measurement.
{"material": "amorphous SiO₂/largely crystalline HfO₂ with an oxide layer of 75% Gd and 25% Ca", "family": "dipole layers between amorphous silica and largely crystalline hafnia", "design": {"dopant": "Gd", "codopant": "Ca", "share": 25}, "added_cations_1e14_per_cm2": {"Ca": 1.81, "Gd": 5.44}, "method": "Learned potentials made this structure. NEP89 quenched the two films, and PET-MAD relaxed them, and then, with every mass set to 25 u, melted the middle of the stack at 5000 K, held it at 3200 K for 4.5 ps, cooled it to 1400 K in 9 ps and then to 100 K, and relaxed it. r²SCAN in VASP at 420 eV (PAW, Γ point, dipole correction) then relaxed it for up to 12 steps, towards 0.12 eV/Å. Atoms tagged 0 stayed where the potentials put them, and those tagged 2 moved as one body. A threshold shift is the vacuum step of a blank, which is the same stack with a layer of HfO₂, less this stack's. The learned potential is poor for open 4f shells, so it melted Y in place of Gd, and only the DFT relaxation tells the two apart. There Gd is trivalent, with its 4f electrons held in the core, so their levels are left out of the gap. Our DFT code has no PAW file of Eu, Gd or Yb with 4f in the core, so VASP calculated these cells. The undoped ones are our DFT code's.", "check_against_measurements": "This method missed its check: for six elements, differences between mean shifts were 0.32 V off, where 0.25 was allowed and predicting no change gives 0.44. That supports a large change's direction, and not its size. The other quantities are unchecked. No measured shift was compared for Ca. Measured with Gd alone, in other stacks: about −0.35 V from a cap of unknown dose, though +0.11 V without the gate's silicon overlayer (Caraveo-Frescas et al., Applied Physics Letters, 2012).", "limits": "There is no silicon channel, gate metal or fixed charge, and the layer was put at the interface by hand. The potentials have no explicit long-range electrostatics. PET-MAD's energies favour large dipoles more than r²SCAN's do, so it probably exaggerates differences between layers. The slab's free faces can set its gap. The melt's height is fixed by an assumed volume for each oxide, which the added thickness mostly repeats.", "note": "This is one small glass. Its step scatters from glass to glass by 0.6 to 1.2 V, depending on the layer, so only the mean of many is a prediction. A state's shares are of its weight inside VASP's PAW spheres, and another division would give other shares.", "zero_of_the_shifts": "The blank only adds HfO₂ to HfO₂, which should shift nothing, yet its vacuum step lies 0.26 ± 0.05 V from that of the stack with no layer, for an unknown cause. So the zero of these shifts is unsure by about that much, and those from the blank were mostly more negative than the measured ones.", "threshold_shift_of_all_cells_V": {"mean": -0.67, "standard_error": 0.079, "cells": 127, "mean_from_the_stack_with_no_layer": -0.409}, "r2SCAN": {"vacuum_step_hafnia_less_silica_eV": -1.164, "slab_gap_eV": 4.039, "highest_filled_state_shares": {"O": 0.92, "Si": 0.0, "Hf": 0.04, "Gd": 0.03, "Ca": 0.01}, "lowest_empty_state_shares": {"O": 0.14, "Si": 0.0, "Hf": 0.86, "Gd": 0.0, "Ca": 0.0}, "threshold_shift_V": 0.214, "largest_force_left_eV_per_angstrom": 0.219, "dopants": {"Ca": {"effective_coordination_number": 4.99, "oxygen_bond_angstrom": 2.359, "share_of_its_oxygens_on_Si": 0.5, "share_of_its_oxygens_on_Hf": 0.6}, "Gd": {"effective_coordination_number": 5.67, "oxygen_bond_angstrom": 2.3, "share_of_its_oxygens_on_Si": 0.37, "share_of_its_oxygens_on_Hf": 0.63}}, "Si_O_Si_bridges": 43, "oxygens_on_one_Si": 10, "O_O_bonds": 0}, "structure_from_the_learned_potentials": {"cell_angstrom": [10.5, 10.5, 29.0], "elements": "O O O O Si O O Si O O O Si O O Si O O Si O O O O O O O O O O Si O Si O Si O O Si O Si O O O O Si O Si O O Si O O Si Si Si O O Si O O O O O Si Si O Si Si O Si Si Si O O O O O O O O O O Hf Hf Hf Hf Hf O Hf O O Hf Hf O O O O O O O O Hf O O O Hf Hf O Hf O O Hf Hf O Hf O O Hf O O O O O O Hf O O Hf Hf Hf O O Hf Hf Hf O Hf O O O O O O O O O O O O Gd O Gd Ca O O O Ca O Gd O O Gd Gd O Gd", "tags": "0100001010110000100011001011011001110111011010101010100011111110001101102121212122212111221212222211221212211112222121111221121121112222111112211111111111111111111", "positions_angstrom": [[1.927, 1.31, 7.817], [10.198, 5.693, 14.752], [3.949, 4.829, 6.046], [0.362, 1.265, 5.696], [1.901, 1.433, 6.184], [4.692, 8.739, 5.562], [0.384, 8.321, 14.296], [2.369, 4.428, 6.176], [2.626, 2.492, 11.821], [0.579, 6.617, 7.62], [4.094, 6.538, 12.035], [7.443, 5.896, 10.902], [9.398, 4.539, 7.397], [5.057, 4.369, 8.246], [8.849, 8.543, 6.242], [2.846, 0.21, 5.67], [1.315, 9.445, 12.085], [0.757, 1.27, 8.933], [10.086, 7.746, 5.52], [2.122, 8.178, 6.041], [0.4, 1.917, 13.074], [10.371, 6.666, 12.302], [7.41, 8.107, 5.609], [7.438, 3.297, 8.622], [5.237, 2.567, 9.972], [5.612, 6.641, 6.855], [4.932, 8.06, 9.948], [0.596, 4.175, 12.081], [5.364, 5.053, 6.816], [8.616, 4.995, 11.563], [3.974, 2.499, 12.724], [6.166, 9.104, 7.68], [8.04, 3.655, 7.145], [4.668, 3.96, 12.489], [0.115, 5.243, 9.77], [8.805, 8.095, 9.395], [9.86, 1.13, 8.129], [0.504, 9.576, 10.735], [4.904, 1.285, 12.147], [0.634, 2.337, 10.163], [2.357, 2.89, 5.622], [7.83, 9.217, 10.052], [9.943, 7.055, 13.914], [6.804, 4.389, 6.334], [1.027, 2.606, 11.737], [1.598, 4.3, 7.631], [5.06, 8.837, 12.677], [5.981, 8.136, 6.372], [7.206, 1.1, 10.861], [1.528, 5.65, 5.421], [5.595, 1.184, 10.684], [9.491, 1.085, 6.542], [6.052, 3.76, 9.332], [8.904, 10.156, 6.09], [3.611, 9.394, 7.868], [0.962, 7.053, 6.102], [6.111, 2.907, 16.298], [10.261, 8.277, 10.085], [8.159, 6.648, 9.664], [1.255, 10.355, 9.566], [6.307, 4.894, 10.419], [8.166, 10.35, 11.159], [5.175, 7.693, 11.548], [8.875, 8.168, 7.816], [4.966, 9.235, 8.759], [0.256, 5.11, 8.135], [6.665, 7.011, 11.776], [10.203, 5.349, 11.365], [3.306, 9.262, 6.268], [4.189, 5.349, 13.151], [5.091, 0.054, 9.678], [8.444, 2.309, 6.322], [2.508, 6.281, 23.517], [2.574, 10.334, 19.872], [2.504, 1.032, 23.52], [4.543, 0.014, 17.672], [6.006, 8.721, 23.576], [2.271, 4.152, 16.268], [4.253, 1.071, 21.566], [3.078, 10.368, 15.387], [9.507, 4.91, 22.045], [4.256, 2.324, 23.15], [0.757, 7.573, 23.147], [9.497, 3.989, 17.785], [7.755, 7.574, 23.147], [6.133, 7.615, 19.569], [0.558, 6.514, 19.435], [9.497, 0.161, 19.817], [7.755, 1.074, 21.565], [0.756, 2.323, 23.148], [0.932, 1.026, 19.421], [2.507, 8.722, 23.579], [0.623, 5.226, 17.901], [0.758, 3.795, 21.759], [0.752, 1.072, 21.564], [2.507, 3.472, 23.577], [9.505, 6.278, 23.518], [7.753, 6.323, 21.563], [2.801, 7.469, 15.745], [4.406, 1.298, 15.865], [6.004, 6.28, 23.517], [9.506, 3.469, 23.571], [4.06, 7.959, 18.31], [2.509, 10.16, 22.05], [5.993, 8.894, 17.912], [6.006, 1.031, 23.52], [6.006, 4.91, 22.046], [7.64, 5.062, 17.718], [9.418, 5.076, 19.843], [7.804, 6.48, 19.355], [4.2, 1.146, 19.384], [7.756, 9.046, 21.76], [6.006, 10.16, 22.05], [9.507, 8.718, 23.571], [6.007, 3.472, 23.574], [7.558, 1.036, 19.499], [4.254, 6.321, 21.56], [7.537, 10.404, 17.83], [6.077, 0.533, 15.172], [0.995, 7.939, 18.194], [6.018, 5.09, 19.86], [4.256, 3.794, 21.76], [4.256, 7.572, 23.147], [5.936, 10.328, 19.929], [8.119, 2.528, 18.266], [7.757, 2.324, 23.148], [3.512, 5.722, 15.803], [5.963, 3.723, 18.056], [4.256, 9.044, 21.761], [2.536, 5.368, 19.762], [2.284, 3.82, 18.296], [4.449, 6.422, 19.448], [9.508, 10.16, 22.048], [0.76, 9.046, 21.761], [2.507, 4.909, 22.047], [7.756, 3.796, 21.758], [5.898, 2.34, 19.516], [0.817, 0.058, 17.717], [0.492, 2.77, 18.469], [8.919, 10.348, 15.344], [2.559, 2.383, 19.748], [9.506, 1.028, 23.52], [0.755, 6.321, 21.563], [9.417, 7.676, 19.698], [8.088, 9.934, 12.698], [5.104, 5.738, 14.486], [4.433, 5.208, 17.706], [10.15, 10.294, 13.603], [3.957, 2.546, 17.719], [6.733, 9.17, 14.232], [7.249, 6.348, 15.768], [2.736, 5.208, 13.901], [3.688, 2.348, 14.29], [7.848, 7.704, 17.678], [2.754, 8.689, 13.743], [9.766, 0.152, 11.095], [2.579, 9.165, 17.202], [9.556, 3.202, 15.965], [8.371, 7.464, 14.185], [7.888, 1.52, 16.133], [0.788, 3.917, 14.583], [5.898, 8.196, 16.063], [9.581, 9.138, 17.919]]}, "structure_after_r2SCAN": {"cell_angstrom": [10.5, 10.5, 29.0], "elements": "O O O O Si O O Si O O O Si O O Si O O Si O O O O O O O O O O Si O Si O Si O O Si O Si O O O O Si O Si O O Si O O Si Si Si O O Si O O O O O Si Si O Si Si O Si Si Si O O O O O O O O O O Hf Hf Hf Hf Hf O Hf O O Hf Hf O O O O O O O O Hf O O O Hf Hf O Hf O O Hf Hf O Hf O O Hf O O O O O O Hf O O Hf Hf Hf O O Hf Hf Hf O Hf O O O O O O O O O O O O Gd O Gd Ca O O O Ca O Gd O O Gd Gd O Gd", "tags": "0100001010110000100011001011011001110111011010101010100011111110001101102121212122212111221212222211221212211112222121111221121121112222111112211111111111111111111", "positions_angstrom": [[1.927, 1.31, 7.817], [10.017, 5.468, 14.677], [3.949, 4.829, 6.046], [0.362, 1.265, 5.696], [1.901, 1.433, 6.184], [4.692, 8.739, 5.562], [0.366, 8.064, 14.339], [2.369, 4.428, 6.176], [2.582, 2.301, 11.697], [0.579, 6.617, 7.62], [4.065, 6.198, 11.733], [7.433, 5.864, 10.89], [9.398, 4.539, 7.397], [5.057, 4.369, 8.246], [8.849, 8.543, 6.242], [2.846, 0.21, 5.67], [1.295, 9.285, 12.069], [0.757, 1.27, 8.933], [10.086, 7.746, 5.52], [2.122, 8.178, 6.041], [0.394, 1.779, 13.029], [10.44, 6.561, 12.273], [7.41, 8.107, 5.609], [7.438, 3.297, 8.622], [5.261, 2.491, 9.926], [5.612, 6.641, 6.855], [4.877, 7.943, 9.801], [0.547, 4.05, 12.056], [5.364, 5.053, 6.816], [8.602, 4.977, 11.571], [3.901, 2.256, 12.642], [6.166, 9.104, 7.68], [8.04, 3.655, 7.145], [4.676, 3.659, 12.356], [0.111, 5.206, 9.76], [8.791, 8.077, 9.397], [9.86, 1.13, 8.129], [0.504, 9.522, 10.726], [4.874, 1.08, 12.087], [0.554, 2.332, 10.132], [2.357, 2.89, 5.622], [7.834, 9.168, 10.137], [9.902, 6.855, 13.858], [6.804, 4.389, 6.334], [0.99, 2.496, 11.698], [1.598, 4.3, 7.631], [4.748, 8.577, 12.491], [5.981, 8.136, 6.372], [7.243, 1.075, 10.904], [1.528, 5.65, 5.421], [5.638, 1.136, 10.675], [9.491, 1.085, 6.542], [6.042, 3.726, 9.324], [8.904, 10.156, 6.09], [3.611, 9.394, 7.868], [0.962, 7.053, 6.102], [5.924, 2.465, 16.028], [10.264, 8.245, 10.043], [8.145, 6.624, 9.656], [1.259, 10.368, 9.602], [6.306, 4.843, 10.432], [8.179, 10.312, 11.249], [5.029, 7.476, 11.36], [8.875, 8.168, 7.816], [4.966, 9.235, 8.759], [0.256, 5.11, 8.135], [6.586, 6.987, 11.722], [10.206, 5.255, 11.344], [3.306, 9.262, 6.268], [4.176, 5.075, 12.919], [5.15, -0.014, 9.7], [8.444, 2.309, 6.322], [2.372, 5.691, 23.188], [2.444, 9.796, 19.561], [2.368, 0.442, 23.191], [4.435, -0.446, 17.386], [5.87, 8.131, 23.247], [2.282, 3.842, 16.077], [4.117, 0.481, 21.237], [2.882, 10.036, 15.136], [9.371, 4.32, 21.717], [4.12, 1.735, 22.821], [0.621, 6.983, 22.818], [9.335, 3.475, 17.578], [7.619, 6.984, 22.818], [6.027, 7.059, 19.309], [0.422, 6.011, 19.114], [9.357, -0.356, 19.466], [7.619, 0.484, 21.236], [0.62, 1.733, 22.819], [0.796, 0.505, 19.132], [2.371, 8.132, 23.25], [0.446, 4.71, 17.593], [0.622, 3.205, 21.43], [0.616, 0.483, 21.235], [2.37, 2.883, 23.248], [9.369, 5.688, 23.189], [7.617, 5.734, 21.234], [2.777, 7.036, 15.527], [4.286, 0.878, 15.65], [5.868, 5.69, 23.189], [9.37, 2.879, 23.242], [3.959, 7.476, 18.1], [2.372, 9.57, 21.722], [5.87, 8.384, 17.675], [5.87, 0.442, 23.191], [5.87, 4.32, 21.718], [7.532, 4.564, 17.448], [9.279, 4.51, 19.548], [7.69, 5.967, 19.072], [4.055, 0.639, 19.103], [7.62, 8.457, 21.431], [5.87, 9.57, 21.721], [9.371, 8.128, 23.242], [5.871, 2.882, 23.245], [7.406, 0.49, 19.188], [4.118, 5.732, 21.232], [7.335, 9.916, 17.519], [5.924, 0.071, 14.905], [0.882, 7.44, 17.914], [5.891, 4.523, 19.585], [4.12, 3.205, 21.431], [4.12, 6.982, 22.819], [5.803, 9.765, 19.621], [7.942, 2.025, 17.982], [7.62, 1.735, 22.819], [3.562, 5.344, 15.587], [5.879, 3.223, 17.811], [4.12, 8.455, 21.432], [2.427, 4.817, 19.421], [2.106, 3.293, 18.035], [4.358, 5.898, 19.153], [9.372, 9.57, 21.719], [0.624, 8.456, 21.432], [2.37, 4.32, 21.718], [7.62, 3.206, 21.43], [5.759, 1.782, 19.222], [0.761, -0.391, 17.421], [0.344, 2.25, 18.19], [9.086, 9.935, 15.5], [2.408, 1.852, 19.478], [9.37, 0.438, 23.191], [0.619, 5.731, 21.234], [9.29, 7.112, 19.385], [8.057, 9.92, 12.801], [5.125, 5.492, 14.207], [4.524, 4.81, 17.387], [10.24, 10.116, 13.698], [3.802, 2.087, 17.477], [6.489, 8.687, 13.92], [7.25, 5.916, 15.518], [2.741, 4.922, 13.685], [3.567, 2.067, 14.186], [7.683, 7.214, 17.405], [2.658, 8.305, 13.592], [9.776, 0.074, 11.151], [2.482, 8.711, 16.978], [9.419, 2.788, 15.716], [8.327, 7.271, 13.996], [7.723, 1.082, 15.824], [0.663, 3.677, 14.524], [5.747, 7.752, 15.806], [9.464, 8.71, 17.427]]}, "run_times": ["melt and quench of 2 cells with the learned potential PET-MAD, 64 runs (163 atoms): 2,271 to 5,568 s each on 4 vCPUs (AMD EPYC, Intel Xeon).", "r²SCAN relaxation in VASP, 127 runs (163 atoms): 936 to 10,244 s each on 16 vCPUs (AMD EPYC, Intel Xeon).", "HSE06 single point in VASP, 4 runs (163 atoms): 1,462 to 2,427 s each on 16 vCPUs (AMD EPYC, Intel Xeon)."]}